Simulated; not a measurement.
{"formula": "IrAgBi6", "space_group": "C2/m", "property": "relaxed structure and formation energy", "method": {"name": "r²SCAN+rVV10", "program": "dft"}, "notes": ["A learned potential took the relaxation's first steps, and DFT finished it. No distortion of lower symmetry was looked for, except any that an order of spins or orbitals brings, so the crystal may be unstable against one.", "The hull is built from a list of measured and predicted phases of these elements, in the same method. Most of those were relaxed by a learned potential and then loosely by DFT, which in a few left the potential's cell as it was.", "In our tests the cohesive energies of 22 transition metals missed by 0.4 eV per atom on average, and a compound carries its elements' errors in proportion.", "Without spin–orbit coupling, which lowers free atoms of Tl, Pb, Bi and Po, the cohesive energy is too high.", "The states at the Fermi level are averaged over about 0.1 eV.", "A label such as Bi1 counts that element's sites, in the structure's order.", "The formation energy is relative to fcc Ir, fcc Ag and rhombohedral Bi.", "Our list of phases has no other structure of this formula, so none was compared."], "structure": {"cell": {"a": 13.911, "b": 9.791, "c": 9.912, "beta": 134.11}, "sites": [["Ir", "4e", 0.25, 0.25, 0], ["Ag", "4f", 0.25, 0.25, 0.5], ["Bi", "4i", 0.1397, 0, 0.2988], ["Bi", "4i", 0.1748, 0, 0.0234], ["Bi", "8j", 0.0075, 0.3426, 0.8495], ["Bi", "8j", 0.1549, 0.1593, 0.665]], "relaxed_in": "r²SCAN+rVV10", "before_relaxation": {"source": "a calculated one from the Alexandria database", "space_group": "C2/m", "cell": {"a": 14.104, "b": 9.935, "c": 10.05, "beta": 134.12}, "sites": [["Ir", "4e", 0.25, 0.25, 0], ["Ag", "4f", 0.25, 0.25, 0.5], ["Bi", "4i", 0.1371, 0, 0.2974], ["Bi", "4i", 0.1756, 0, 0.0239], ["Bi", "8j", 0.0085, 0.3417, 0.8511], ["Bi", "8j", 0.1557, 0.1584, 0.6669]]}}, "values": {"formation_energy_eV_per_atom": 0.086, "energy_above_hull_meV_per_atom": 112, "cohesive_energy_eV_per_atom": 3.17, "band_gap_eV": 0.0, "states_at_fermi_level_per_eV_per_atom": 0.44, "unenhanced_sommerfeld_coefficient_mJ_per_K2_per_mol_of_atoms": 1.03, "density_g_per_cm3": 10.65, "volume_Å3_per_atom": 30.29, "magnetic_order": "none", "formation_energy_with_spin_orbit_eV_per_atom": 0.118, "band_gap_with_spin_orbit_eV": 0.0, "states_at_fermi_level_with_spin_orbit_per_eV_per_atom": 0.39, "dimensions_of_bonding": 3, "is_polar": false, "nearest_neighbours_Å": {"Ir–Bi": 2.72, "Ag–Bi": 2.84}, "neighbours": {"Ir": "6 Bi (2 at 2.72 and 4 at 2.73 Å) [octahedron, angles 86 to 94°]", "Ag": "6 Bi (2 at 2.84, 2 at 2.87 and 2 at 2.89 Å) [octahedron, angles 79 to 101°]", "Bi1": "2 Ag at 2.84 Å and 2 Bi at 3.09 and 3.14 Å", "Bi2": "2 Ir at 2.73 Å (127° apart) and 2 Bi at 3.09 and 3.14 Å", "Bi3": "1 Ir at 2.72 Å, 1 Ag at 2.89 Å and 2 Bi at 3.08 and 3.13 Å", "Bi4": "1 Ir at 2.73 Å, 1 Ag at 2.87 Å and 2 Bi at 3.11 and 3.12 Å"}, "lowest_mixture_of_other_formulas": [{"formula": "IrBi3", "space_group": "Im-3", "share_of_atoms": 0.5, "formation_energy_eV_per_atom": -0.052, "structure_is_by_analogy": true}, {"formula": "Bi", "share_of_atoms": 0.375}, {"formula": "Ag", "share_of_atoms": 0.125}], "energy_above_that_mixture_meV_per_atom": 112}, "notes_on_the_results": {"notes": ["The values with spin–orbit coupling rest on a further run, with no atom moved. All the others leave it out. In our tests on four compounds of Pb, formation energies lay 0.12 eV per atom below measured enthalpies on average without the coupling, and 0.03 below with it. The coupling's change in the states at the Fermi level is only rough, above all near a band's edge, since its tetrahedra aren't corrected for the bands' curvature.", "No lower state came from starting with parallel or opposed spins."], "on_the_method": {"known_error": "On compounds with a large volume per atom in our tests, it missed measured formation enthalpies by 0.06 eV per atom and volumes by 1.7% on average. Its competing phases and elements may have used any of our builds. Put on one zero, their energies agreed within 0.13 meV per atom in nine of ten, but about one magnetic run in fifty ended in another state."}}, "run_times": {"relaxation_and_ground_state": ["The learned potential PET-MAD, first guess at the structure, which DFT may not use (16 atoms): 13 s on 4 vCPUs (Intel Xeon).", "r²SCAN+rVV10 single point, 11 runs: from 10 s (16 atoms, 4×4×4 k-mesh, light settings) to 53 s (32 atoms, 32 k-points, spin-polarised, light settings) on 16 vCPUs (Intel Xeon), summing to 4.6 min.", "r²SCAN+rVV10 relaxation (16 atoms, 105 k-points, 5 steps): 32 s on 16 vCPUs (Intel Xeon).", "r²SCAN+rVV10 single point with band energies (16 atoms, 105 k-points, bands at 171 k-points): 42 s on 16 vCPUs (Intel Xeon).", "r²SCAN+rVV10 single point with density of states (16 atoms, 45 k-points, 360-point k-mesh for the density of states): 22 s on 16 vCPUs (AMD EPYC).", "r²SCAN+rVV10+SOC single point with density of states (16 atoms, 45 k-points, 360-point k-mesh for the density of states): 2.0 min on 16 vCPUs (Intel Xeon).", "Together these used 2.2 vCPU-hours."]}}